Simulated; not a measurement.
{"material": "amorphous In₉₁Si₉ oxide", "nominal_atomic_percent": {"In": 35.76, "O": 60.71, "Si": 3.54}, "how_its_cells_were_made": "The learned potential PET-MAD-S 1.6 cooled 6 melts of about 100 atoms (starting temperature 3300 to 3500 K) at 73 to 220 K/ps, with its pressure corrected to DFT's, to 45% of their starting temperature, and then to 300 K in a few ps. VASP, in r²SCAN+rVV10 without spin, then relaxed each glass's atoms and volume at 0 K. Springs kept the hot anions from pairing. So fast a quench leaves more disorder than a real glass has, and the composition may really crystallise or unmix.", "cell": "Number 4 of 6. One cell's values scatter about the glass's.", "atoms_in_the_cell": {"In": 36, "O": 60, "Si": 3}, "structure": {"method": "A learned potential's quench, last relaxed in r²SCAN+rVV10 by our DFT code.", "cubic_cell_side_angstrom": 10.876, "positions_angstrom": {"In": [[6.73, 2.4, 9.37], [4.82, 5.46, 3.97], [10.68, 7.52, 4.38], [1.97, 2.34, 9.66], [5.14, 9.83, 3.28], [7.46, 3.56, 6.29], [7.29, 5.76, 9.29], [1.28, 6.47, 9.56], [2.51, 7.68, 1.98], [1.9, 3.98, 5.1], [4.24, 4.62, 10.56], [5.87, 7.18, 1.43], [9.49, 0.27, 9.78], [0.57, 9.27, 7.17], [7.7, 6.85, 3.93], [7.08, 9.05, 10.34], [8.38, 0.07, 4.77], [9.13, 9.67, 2.11], [4.95, 2.21, 3.94], [2.59, 7.07, 5.89], [6.78, 1.06, 1.39], [2.28, 4.68, 2.15], [10.01, 6.76, 1.1], [4.0, 7.88, 8.91], [9.71, 3.64, 9.72], [8.39, 8.83, 7.03], [4.42, 3.67, 7.12], [10.16, 5.44, 6.91], [5.36, 0.01, 6.94], [1.34, 10.33, 3.75], [7.6, 4.05, 1.4], [9.81, 4.08, 4.06], [4.33, 10.4, 10.61], [10.32, 1.61, 6.69], [1.07, 9.59, 10.67], [10.72, 1.82, 1.89]], "O": [[8.39, 4.42, 8.08], [3.58, 3.79, 3.55], [10.61, 10.83, 0.74], [9.78, 10.44, 6.41], [8.19, 2.45, 10.86], [6.08, 2.12, 7.46], [9.16, 3.05, 2.42], [5.69, 5.25, 7.76], [6.33, 2.74, 2.44], [6.04, 7.16, 10.21], [1.27, 6.08, 0.99], [5.55, 9.35, 1.05], [3.37, 0.17, 7.45], [10.8, 7.84, 10.33], [6.21, 6.29, 5.33], [0.24, 4.91, 8.71], [8.19, 7.95, 1.24], [0.34, 2.72, 10.84], [6.98, 10.0, 6.09], [3.19, 2.39, 5.92], [8.61, 5.16, 5.39], [2.92, 6.51, 3.73], [1.79, 1.25, 2.52], [5.26, 9.59, 8.91], [10.05, 7.59, 6.82], [5.67, 3.68, 5.26], [8.82, 5.3, 10.86], [0.77, 5.94, 5.4], [6.67, 5.54, 2.59], [0.48, 10.44, 8.89], [3.28, 6.02, 9.42], [5.63, 1.12, 10.51], [1.33, 0.55, 5.62], [5.74, 7.85, 3.39], [4.86, 0.35, 4.84], [1.99, 7.83, 7.92], [10.86, 3.51, 5.94], [2.61, 0.68, 0.07], [6.25, 4.24, 10.43], [2.93, 8.67, 10.78], [8.84, 8.59, 4.27], [0.39, 8.47, 2.46], [10.16, 0.2, 3.4], [8.44, 9.55, 8.93], [3.02, 3.07, 0.88], [8.62, 2.07, 5.4], [9.28, 1.88, 8.5], [3.35, 5.14, 6.07], [9.63, 6.09, 3.09], [3.73, 3.21, 9.06], [0.84, 3.7, 3.26], [8.08, 10.63, 0.45], [1.37, 1.9, 7.75], [7.22, 10.66, 3.05], [1.36, 8.73, 5.25], [4.07, 5.92, 1.39], [3.07, 9.47, 2.88], [4.56, 7.61, 6.87], [4.37, 0.96, 2.1], [7.15, 7.24, 7.64]], "Si": [[5.87, 6.62, 6.85], [3.0, 1.52, 1.48], [2.39, 1.18, 6.67]]}}, "density": {"method": "The volume that VASP's r²SCAN+rVV10 gave after the learned potential's quench.", "known_error": "It was 4% from the measured density (root mean square) in 45 oxide glasses and dense films.", "g_per_cm3": 6.68}, "thermal_conductivity": {"method": "Calculated by the harmonic theory of Allen and Feldman, in r²SCAN+rVV10 without spin, by our plane-wave PAW DFT code. That relaxed the cell's atoms again at its volume, to 0.003 eV/Å, and found its force constants by perturbation theory, at 500 eV and Γ. They were interpolated to 4×4×4 wavevectors, with the long-ranged forces of the Born charges. A mode's diffusivity sums its couplings to the others by the heat flux, and we gave that sum's delta function a Gaussian's standard deviation of 1 meV, which is four spacings of the lower half of the modes. The modes have Bose–Einstein statistics, and the structure is frozen at every temperature. Anharmonicity, the long free paths of sound waves, any electrons' heat and a film's interfaces are left out.", "known_error": "It usually reads low, and it failed its check on films. For about 55 bulk oxide glasses at room temperature, it gave a median 0.8 of the measured value, and 0.65 to 1.1 for eight in ten. About a quarter of those were measured as diffusivities, which we multiplied by our own heat capacities. For 19 oxide and nitride films the median was 0.8 too, but that range was 0.5 to 1.6, and it predicted the changes between one laboratory's films no better than assuming none. In–Zn and In–Ga–Zn oxides read 0.45 to 0.75, and no oxide of Hf or Zr could be checked. Other temperatures are nearly unchecked, and the cold values can be much lower still, as Si₃N₄'s was at 100 K.", "at_300_k_w_per_m_k": 0.761, "along_x_y_and_z_at_300_k_w_per_m_k": [0.775, 0.75, 0.759], "by_temperature_w_per_m_k": {"100 K": 0.431, "150 K": 0.565, "200 K": 0.657, "250 K": 0.719, "300 K": 0.761, "400 K": 0.812, "500 K": 0.839, "600 K": 0.855}}, "dielectric_response": {"method": "Perturbation theory in r²SCAN+rVV10 by our DFT code, on a shifted 2×2×2 mesh, with the ions' part from the harmonic modes at Γ. One soft mode can dominate that part in a cell.", "known_error": "These weren't themselves checked against measurements. In 356 oxide cells both constants were a median 2% above those of a method in VASP, whose static constant erred by about 25% against measured oxides. That one was 1.6 to 1.8 times too high for five of nine films with much La or Zr, and only 0.4 to 0.6 of the four highest measured constants, those of Nb₂O₅, SrTa₂O₆, LaLuO₃ and a bismuth borate.", "electronic_dielectric_constant": 4.37, "static_dielectric_constant": 17.8, "mean_born_charges_e": {"In": 3.28, "O": -2.13, "Si": 3.29}}, "notes_on_the_results": {"remarks": ["1 of the 6 melts showed Bragg peaks at first, and ended amorphous only when cooled again, faster."]}, "run_times": ["r²SCAN+rVV10 relaxation, perturbation theory with a field and Allen–Feldman sums in our DFT code (99 atoms): 682 s on 16 vCPUs (AMD EPYC)."]}